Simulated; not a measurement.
{"property": "capture of carriers at a defect's level", "host": "wurtzite AlN", "formula": "AlN", "space_group": "P6_3mc", "defect": "Li on a site of Al next to Sc on a site of Al", "symbol": "Li_Al–Sc_Al", "level": "(0/-1)", "series": ["Capture at the levels of Li_Al–Sc_Al in wurtzite AlN", "Capture at the (0/-1) level of Li_Al in wurtzite AlN, alone and with a neighbouring defect", "Capture at the (0/-1) level of Sc_Al in wurtzite AlN, alone and with a neighbouring defect"], "method": "Every value is calculated by DFT, and not measured, in our plane-wave PAW DFT code. Each is under its method's name: the screened hybrid HSE06; DD-r²SCAN, which is r²SCAN with a share of 1/ε∞ = 0.236 of unscreened exact exchange; the middle-range hybrid HISS; or plain r²SCAN, whose gap is too narrow. The cell has 160 sites, on r²SCAN's lattice, with one mean-value k-point and smooth cutoffs centred on 480 eV (HSE06 and HISS) and 510 eV (DD-r²SCAN and r²SCAN). Each charge's start came from a search of many sites, shapes and spins in r²SCAN and HSE06, on an earlier build. HSE06 relaxed those starts. To find two states that a downhill path joins, one charge's structure is then given the other charge and relaxed. Each method relaxed both states at those spins, and followed each along the line through the minima, with closed shells kept unpolarised. Lower electronic states were searched for at both minima's structures, and not at the other points. The points take a looser SCF tolerance than the default, which moved a test's energy by under 0.2 meV. Where the carrier leaves its orbital on the defect, the difference of the two curves is extended as a straight line. Levels have Kumagai and Oba's correction (Phys. Rev. B 89, 195205), and count from that method's own band edges. The ions beyond the cell are added, as a second vibration that a point charge displaces, to the relaxation energies, Huang–Rhys factors, light, barriers and cross-sections. Cross-sections follow Alkauskas, Yan and Van de Walle (Phys. Rev. B 90, 075202), on each method's anharmonic curves. All take HSE06's electron–phonon coupling with the bands within 26 meV of the edge, uncorrected for the cell's charge, and a point charge's Sommerfeld factor at HSE06's harmonic mean mass. That analysis is by our own code. There is no spin–orbit coupling, dispersion term, vibrational entropy or narrowing of the gap by vibrations.", "lab_check": {"result": "This kind missed most of the marks that were set before it was compared with measurements. Only its levels passed. The figures are HSE06's, mostly for Si, Ge and GaN, and no gate oxide or silicon nitride was checked.", "levels": "Passed in HSE06 and DD-r²SCAN, and missed in the other two. 55 of 57 were found, and missed by 0.13 eV on average (10% of the gap), and by up to 0.67. DD-r²SCAN's missed by 0.13, HISS's by 0.18 and r²SCAN's by 0.28. Differences within a host missed by 0.14 eV, which is 90% of their mean size, though those over 0.2 eV had the right sign in 93% of pairs. The only three in oxides (Ga₂O₃ and ZnO) were all about 0.4 eV too shallow (34 to 71% of their depth). HSE06's gaps of GaN and AlN are 8% too narrow, and the other hybrids' 5 to 16% too wide. Oxides' gaps may be further off.", "relaxation_energies": "Missed. 20 were too large by 0.17 eV on average (53% of the measured mean), as an offset and not a factor, and the other hybrids' were larger still. In GaN about 0.07 eV of that comes from how the measured ones are defined. Changes within a host were good to 28%, and those over 0.1 eV had the right sign in 96% of pairs. Ten phonon energies were 37% too low, largely as they leave out the ions beyond the cell.", "light": "Missed. All 16 energies were too low, by 0.45 eV on average (17%; DD-r²SCAN's missed by 12% and HISS's by 11%) and by up to 1.3 in ZnO, though changes over 0.2 eV within a host all had the right sign. Ten widths in GaN were within 11% on average, but their order was unreliable.", "cross_sections": "Missed badly. 30 of 44 got a value. The 16 that release under three times their relaxation energy were off by a median factor of 10, and by up to 10⁵. The other 14 were off by a median factor of about 6,000, and by up to 10¹⁰ or more, nearly all too low, as were all 7 at attractive centres.", "barriers": "Missed. The cross-sections' own had a value for only 11, which missed by 0.02 eV on average, or as much as their size. Of the 16 classical barriers on the curves, 8 were under 0.1 eV, and the rest were 0.12 to 2.3 eV. So a high barrier or a small cross-section here doesn't show that the real capture is slow."}, "known_error": "A random sample, of 69 levels of 25 defects, was repeated in HSE06 in a cell about twice as large, at one k-point. In gaps over 2 eV the levels moved by 0.3% of the gap on average, the relaxation energies by 1.5% of their mean and the barriers by 5% of theirs. In narrower gaps those were 1.3%, 7% and 27%, the last mostly in a few cases. Cross-sections typically moved under twofold, but at worst by over 10⁵ (in Ge). By the later, fuller set of those repeats, about one in nine distances between the minima, and one in seven Huang–Rhys factors, moved by 10% or more. Searching 26 crossings in all coordinates changed their barriers by about 20% of their mean, and lowered 5 by over 0.1 eV. In a small cell, VASP's HSE06 repeated 172 sums of the two relaxation energies to 0.3% of their mean in the wider gaps, and to 0.5% in the narrower. In one more it ended in another electronic state, and was 55% higher. A barrier that rests on an extended curve is rough. Searching 61 defects again, with three times the random moves, found a lower state at 7 of their 183 stable charges (4%).", "definitions": "Q is the mass-weighted distance along the straight line from the higher charge's minimum (x = 0) to the lower's (x = 1). A charge's relaxation energy is its energy at the other's structure above its own minimum. Its phonon energy is from the cell's curvature along Q about that minimum, and its Huang–Rhys factor counts the phonons in its relaxation. A barrier on the curves is the least classical energy at which the two states meet, with the carrier at its band's edge. Tunnelling or a crossing off the line can make a real activation energy far lower, and a repulsive centre's field adds to it. Marcus's is (released − λ)²/4λ, for the mean relaxation energy λ, where the two are within twofold. A capture is inverted if it releases more than the final charge's relaxation energy. Light's energies are vertical ones, between the level and that band's edge. They're given where they lie in the gap and both charges keep the carrier on the defect, and don't show that it glows. A width is at half height, for a Gaussian. It takes one vibration along the line for all those in the cell, and so is narrower than they would give wherever soft and stiff ones both take part. A cross-section is for direct capture by many phonons alone, into one final structure, and is the coefficient over √(3kT/m), with the density-of-states mass. It leaves out capture through excited or hydrogen-like states, other vibrations, Auger capture and light, so a real one can be far larger. The carrier is taken to be in its band, though many oxides trap holes by themselves. A host's atom between the sites, with an empty site beside it, has sometimes just swung aside by about 1 Å, with its bonds whole. A small v is a vacancy.", "notes_with_values_in_HSE06_unless_they_name_another_method": ["Some of these results are doubtful; see the notes after them."], "band_gap_eV": {"HSE06": 5.59, "DD-r²SCAN": 6.65, "HISS": 6.62, "r²SCAN": 4.91}, "level_above_valence_band_eV": {"HSE06": 1.13, "DD-r²SCAN": 1.66, "HISS": 1.59, "r²SCAN": 0.7}, "distance_between_the_minima_u½Å": {"HSE06": 1.24, "DD-r²SCAN": 1.28, "HISS": 1.31, "r²SCAN": 1.03}, "longest_move_of_an_atom_Å": {"HSE06": 0.18, "DD-r²SCAN": 0.17, "HISS": 0.18, "r²SCAN": 0.15}, "part_of_each_relaxation_energy_from_ions_beyond_the_cell_eV": 0.2, "states": [{"charge": 0, "net_spin_μB": 2, "structure_in_HSE06": "One Sc lies on a 4-fold site of Al, with 5 N at 2.02 to 2.88 Å. One Li lies on a 4-fold site of Al, with 4 N at 1.91 to 2.16 Å. Those two atoms are 2.91 Å apart.", "relaxation_energy_eV": {"HSE06": 0.64, "DD-r²SCAN": 0.77, "HISS": 0.87, "r²SCAN": 0.46}, "phonon_energy_meV": {"HSE06": 53, "DD-r²SCAN": 58, "HISS": 59, "r²SCAN": 49}, "Huang_Rhys_factor": {"HSE06": 10.0, "DD-r²SCAN": 12.0, "HISS": 13.0, "r²SCAN": 7.1}}, {"charge": -1, "net_spin_μB": 1, "structure_in_HSE06": "One Sc lies on a 4-fold site of Al, with 5 N at 1.98 to 2.88 Å. One Li lies on a 4-fold site of Al, with 4 N at 1.93 to 2.29 Å. Those two atoms are 2.91 Å apart.", "relaxation_energy_eV": {"HSE06": 0.81, "DD-r²SCAN": 0.95, "HISS": 1.02, "r²SCAN": 0.57}, "phonon_energy_meV": {"HSE06": 62, "DD-r²SCAN": 65, "HISS": 66, "r²SCAN": 62}, "Huang_Rhys_factor": {"HSE06": 11.0, "DD-r²SCAN": 13.0, "HISS": 14.0, "r²SCAN": 7.7}}], "electron_capture": {"reaction": "Li_Al–Sc_Al(0) + e⁻ → Li_Al–Sc_Al(-1)", "centre": "neutral", "energy_released_eV": {"HSE06": 4.46, "DD-r²SCAN": 4.98, "HISS": 5.03, "r²SCAN": 4.2}, "barrier_rests_on_an_extended_curve_in": "HSE06, DD-r²SCAN, HISS and r²SCAN", "barrier_on_the_curves_eV": {"HSE06": "over 2.5", "DD-r²SCAN": "over 2.5", "HISS": "over 2.5", "r²SCAN": "over 2.5"}, "Marcus's_barrier_eV": {"HSE06": "over 2.5", "DD-r²SCAN": "over 2.5", "HISS": "over 2.5", "r²SCAN": "over 2.5"}, "emitted_light_eV": {"HSE06": 3.66, "DD-r²SCAN": 4.04, "HISS": 4.01, "r²SCAN": 3.63}, "its_width_at_0_K_eV": {"DD-r²SCAN": 0.6, "HISS": 0.63, "r²SCAN": 0.44}, "absorbed_light_that_frees_the_carrier_eV": {"HSE06": 5.1, "DD-r²SCAN": 5.75, "HISS": 5.9, "r²SCAN": 4.66}, "doubts_on_the_cross_section": "In HSE06 the capture releases over three times its relaxation energy, where one vibration gives far too little, and other routes usually take over.", "direct_multiphonon_cross_section_at_300_K_cm²": {"HSE06": "under 1e-24", "DD-r²SCAN": "under 1e-24", "HISS": "under 1e-24", "r²SCAN": "under 1e-24"}, "in_HSE06": {"coupling_eV_per_u½Å": 0.01, "coupling_taken_at": "Li_Al–Sc_Al(-1)", "Sommerfeld_factor_at_300_K": 1.0}}, "hole_capture": {"reaction": "Li_Al–Sc_Al(-1) + h⁺ → Li_Al–Sc_Al(0)", "centre": "attractive", "energy_released_eV": {"HSE06": 1.13, "DD-r²SCAN": 1.66, "HISS": 1.59, "r²SCAN": 0.7}, "barrier_rests_on_an_extended_curve_in": "HSE06, DD-r²SCAN, HISS and r²SCAN", "barrier_on_the_curves_eV": {"r²SCAN": 0.05}, "Marcus's_barrier_eV": {"HSE06": 0.06, "DD-r²SCAN": 0.19, "HISS": 0.11, "r²SCAN": 0.02}, "emitted_light_eV": {"HSE06": 0.49, "DD-r²SCAN": 0.89, "HISS": 0.72, "r²SCAN": 0.24}, "absorbed_light_that_frees_the_carrier_eV": {"HSE06": 1.94, "DD-r²SCAN": 2.61, "HISS": 2.61, "r²SCAN": 1.27}, "doubts_on_the_cross_section": "With the coupling at Li_Al–Sc_Al(0) instead, HSE06 gives 2.5e-14 cm², though that coupling may be another orbital's. An attractive centre often captures much faster through its hydrogen-like states.", "direct_multiphonon_cross_section_at_300_K_cm²": {"HSE06": 2.5e-16, "DD-r²SCAN": 8.2e-17, "HISS": 3.1e-16}, "its_range_among_the_hybrids_in_decades": 0.6, "in_HSE06": {"coupling_eV_per_u½Å": 0.027, "coupling_taken_at": "Li_Al–Sc_Al(-1)", "Sommerfeld_factor_at_300_K": 16.0, "coefficient_at_300_K_cm³_per_s": 2.4e-09, "cross_section_cm²": {"150 K": 4.1e-16, "450 K": 2.4e-16}, "its_activation_energy_near_300_K_eV": -0.01}}, "agreement_between_methods": {"the_level_lies": {"in the gap's lower half": "HSE06, DD-r²SCAN, HISS and r²SCAN"}, "the_lower_barrier_on_the_curves_is": {"the hole's": "HSE06, DD-r²SCAN, HISS and r²SCAN"}, "the_electron's_capture_is": {"inverted": "HSE06, DD-r²SCAN, HISS and r²SCAN"}, "the_hole's_capture_is": {"inverted": "HSE06, DD-r²SCAN, HISS and r²SCAN"}, "range_of_λ_among_the_hybrids_as_percent_of_its_mean": 27}, "atoms_in_HSE06": {"orbital_that_takes_the_carrier": "By Löwdin's projections at x = 0.5 and one k-point, which can make like atoms differ, it has 56% on N7 (mostly p) and 16% on N2 (mostly p), and 4% on the half of the atoms that is furthest from the defect.", "bonds_and_near_distances_that_change_most_Å_from_0_to_-1": ["N7–Li1 2.158 → 1.930", "N6–Li1 2.153 → 2.287", "Al1–N7 1.914 → 1.827", "N1–Li1 1.907 → 1.979", "Al2–N7 1.890 → 1.825", "N7–Al3 1.885 → 1.820"], "columns": "atom | place at x = 0, in Å from the defect's middle | move to x = 1, in Å | moments at x = 0 and 1, in μB | Bader charges likewise", "nearest_atoms": ["Sc1 | 0.72 0.42 1.19 | 0.01 0.01 0.01 | 0.01 0.00 | 1.94 1.93", "Li1 | -0.72 -0.42 -1.19 | 0.03 -0.16 0.07 | 0.04 0.02 | 0.87 0.87", "N1 | 0.88 0.51 -1.68 | 0.00 0.01 0.01 | 0.02 0.02 | -2.44 -2.43", "N2 | -0.98 -0.57 0.74 | 0.03 0.04 0.09 | 0.16 0.04 | -2.16 -2.23", "N3 | 2.46 -0.55 0.72 | 0.01 -0.01 0.00 | 0.00 0.00 | -2.34 -2.35", "N4 | 0.76 2.41 0.72 | 0.00 0.02 0.00 | 0.00 0.00 | -2.35 -2.35", "N5 | 0.76 0.43 3.31 | 0.01 0.01 0.02 | 0.00 0.00 | -2.36 -2.37", "N6 | -2.55 0.55 -1.79 | -0.01 0.01 -0.01 | 0.65 0.67 | -1.84 -1.81", "N7 | -0.80 -2.49 -1.79 | 0.00 0.10 0.03 | 0.65 0.01 | -1.84 -2.44", "Al1 | -0.79 -2.26 -3.69 | 0.00 -0.01 0.10 | 0.03 0.00 | 2.48 2.48", "Al2 | 0.82 -3.17 -1.10 | -0.08 0.03 -0.04 | 0.03 0.00 | 2.48 2.48", "Al3 | -2.41 -3.19 -1.09 | 0.08 0.03 -0.04 | 0.02 0.00 | 2.48 2.48"]}, "curves_in_HSE06": {"columns": "x | Q in u½Å | the cell's energy in eV above its own minimum, of Li_Al–Sc_Al(0) | of Li_Al–Sc_Al(-1). Brackets mark a point that the curve leaves out, as one charge's electrons are changing their state there or before it, and a dash one that wasn't obtained.", "points": ["-2.25 | -2.80 | 2.585 | –", "-1.63 | -2.03 | 1.390 | –", "-1.06 | -1.32 | 0.596 | –", "-0.52 | -0.65 | 0.145 | (0.855)", "0.00 | 0.00 | 0.000 | (0.605)", "0.25 | 0.31 | 0.033 | 0.374", "0.50 | 0.62 | 0.127 | 0.171", "0.75 | 0.93 | 0.271 | 0.044", "1.00 | 1.24 | 0.440 | 0.000", "1.45 | 1.80 | (0.743) | 0.150", "1.89 | 2.35 | – | 0.614", "2.33 | 2.89 | – | 1.416", "2.77 | 3.44 | – | 2.619"]}, "host_crystal": {"primitive_cell_Å": ["3.1071 0.0000 0.0000", "-1.5536 2.6908 0.0000", "0.0000 0.0000 4.9789"], "supercell_matrix": [[-4, 0, 0], [1, -2, 2], [2, 5, 0]], "nearest_image_Å": 12.4, "means_over_directions_in_r²SCAN": {"optical_permittivity": 4.24, "static_permittivity": 8.23, "mean_longitudinal_optical_phonon_meV": 113}, "masses_of_one_band_and_valley_in_HSE06": {"electron": {"density_of_states": 0.3, "harmonic_mean": 0.3}, "hole": {"density_of_states": 1.6, "harmonic_mean": 0.64}}}, "notes_on_the_results": {"notes_with_values_in_HSE06_unless_they_name_another_method": ["This Li_Al–Sc_Al(-1) lies 0.03 eV above the lowest that was found at that charge. The level between the two charges' lowest states is at 1.11 eV from the valence band's edge.", "In HSE06, DD-r²SCAN and HISS the carrier changes its orbital on the defect between the minima. The curves keep to one orbital, so barriers beyond that change are less sure."]}, "run_times": ["HSE06 relaxation and search for lower electronic states in our DFT code, 3 runs (160 atoms): 19 to 31 s each on one H100.", "HSE06 in our DFT code: both charges' relaxations, the points of both curves, and the searches for lower electronic states (160 atoms): 132 s on one H100.", "HSE06 relaxation of the perfect supercell, and band edges in the primitive cell, in our DFT code (160 atoms): 16 s on one H200.", "HSE06 electron–phonon couplings with the band edges in our DFT code (160 atoms): 124 s on one H100.", "DD-r²SCAN in our DFT code: both charges' relaxations, the points of both curves, and the searches for lower electronic states (160 atoms): 241 s on one H100.", "DD-r²SCAN relaxation of the perfect supercell, and band edges in the primitive cell, in our DFT code (160 atoms): 17 s on one H200.", "HISS in our DFT code: both charges' relaxations, the points of both curves, and the searches for lower electronic states (160 atoms): 222 s on one H100.", "HISS relaxation of the perfect supercell, and band edges in the primitive cell, in our DFT code (160 atoms): 34 s on one H200.", "r²SCAN in our DFT code: both charges' relaxations, the points of both curves, and the searches for lower electronic states (160 atoms): 691 s on 32 vCPUs (AMD EPYC 9755).", "r²SCAN relaxation of the perfect supercell, and band edges in the primitive cell, in our DFT code (160 atoms): 12 s on one H200."]}